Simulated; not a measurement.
{"formula": "Y3Sc", "space_group": "Pmm2", "property": "magnetic ground state among collinear orders", "method": {"name": "r²SCAN", "program": "dft", "known_error": "On metals with no moment on V to Ni or in an f shell in our tests, it told rightly whether a magnet has a net moment or is an antiferromagnet in 4 of 7, gave moments to 7 of 18 that have no magnetic order, and made weak magnets' moments several times too large. Its competing phases and elements may have used any of our builds. Put on one zero, their energies agreed within 0.13 meV per atom in nine of ten, but about one magnetic run in fifty ended in another state."}, "notes": ["The moments are spins alone, and a site's is that within a sphere whose radius is about 0.4 of its atom's shortest bond.", "A label such as Y1 counts that element's sites, in the structure's order.", "r²SCAN can give a metal moments that are too large, or that the real one lacks, and can choose the wrong order."], "caution": "Some of these results are doubtful; see the notes after them.", "values": {"magnetic_order": "ferromagnetic", "kind_of_order_is_decided_in_this_method": true, "net_moment_μB_per_formula_unit": 2.73, "magnetisation_T": 0.25, "site_moments_μB": {"Y1": 0.39, "Y2": 0.35, "Y3": 0.33, "Sc": 0.61}, "spin_polarisation_at_fermi_level_percent": -5, "list_of_orders": [{"order": "parallel spins", "energy_meV_per_magnetic_atom": 0}, {"order": "spins opposed in half of the Sc–Y3 pairs at 3.51 Å, half of the Sc–Y1 pairs at 3.52 Å, none of the Sc–Y2 pairs at 3.54 Å and none of the Y1–Y3 pairs at 3.61 Å (0.5 μB on Sc)", "energy_meV_per_magnetic_atom": 7.6}, {"order": "spins opposed in none of the Sc–Y3 pairs at 3.51 Å, none of the Sc–Y1 pairs at 3.52 Å and all of the Y1–Y3 pairs at 3.61 Å (0.3 μB on only 2/3 of the Y)", "energy_meV_per_magnetic_atom": 13.5}]}, "structure": {"cell": {"a": 3.564, "b": 5.735, "c": 6.161}, "sites": [["Y", "1a", 0, 0, 0], ["Y", "1b", 0, 0.5, 0.3399], ["Y", "1c", 0.5, 0, 0.5104], ["Sc", "1d", 0.5, 0.5, 0.8369]], "relaxed_in": "r²SCAN", "starting_structure": "a calculated one from the Alexandria database"}, "ground_state": {"method": "r²SCAN", "program": "dft", "energy_above_hull_meV_per_atom": 35}, "notes_on_the_results": {"notes": ["By their coarse meshes of k-points, the list's energies can be several meV off.", "The polarisation is averaged over about 0.1 eV, and is negative since it favours the minority spin.", "Another structure of this formula, one built by analogy with a form of Ho₃Sc, in space group P6_3/mmc, lies 12 meV per atom below the crystal.", "This is the lowest state found from 33 collinear starts. The list's distances and energies, per Y or Sc atom, are from rougher runs with fewer k-points, on the structure relaxed from parallel spins. With the two compared states relaxed and with the full k-points, the best other state lies 7.9 meV per Y or Sc atom higher. The list leaves out further states, from +15.4 up."]}}